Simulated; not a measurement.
{"formula": "NiTiWO6", "space_group": "P-31c", "property": "band gap", "method": {"name": "HSE06, without phonons or spin–orbit coupling, but for the values that name the coupling", "program": "dft", "known_error": "In our tests on 44 magnetic insulators of 3d metals, HSE06 missed the measured gap, mostly an edge of absorption, by 0.7 eV on average, and was usually too wide."}, "notes": ["HSE06's band edges were sought on its k-mesh, at points where the ground state's bands lie at or near their edges, and where its own levels pointed to a narrower gap. So a place that symmetry doesn't fix is usually taken from those bands, and is only rough.", "Excitations within a partly filled d shell can absorb light far below this gap.", "That is with the moments along c, and is only an estimate, since a magnet's band edges may be other states in the two methods.", "Coordinates of k are in the reciprocal axes of the conventional cell.", "The remaining notes are on the crystal's structure and ground state.", "r²SCAN+U can choose the wrong magnetic order, or give one to a crystal that really has none."], "structure": {"cell": {"a": 5.035, "c": 8.81}, "sites": [["Ni", "2b", 0, 0, 0], ["Ti", "2c", "1/3", "2/3", 0.25], ["W", "2d", "2/3", "1/3", 0.25], ["O", "12i", 0.0061, 0.3534, 0.6326]], "relaxed_in": "r²SCAN+U (U = 2.4 eV on Ni, 1.4 eV on Ti and 3 eV on W)", "starting_structure": "a calculated one from the Alexandria database"}, "values": {"band_gap_eV": 3.92, "gap_type": "indirect", "valence_top_at": "M", "conduction_bottom_at": "near k = (0.16, 0.16, 0.04)", "least_direct_gap_eV": 3.97, "least_direct_gap_at": "M", "band_gap_with_spin_orbit_eV": 3.83, "sizes_of_the_largest_moments_within_atomic_spheres_μB": {"Ni": 1.75}}, "ground_state": {"method": "r²SCAN+U", "program": "dft", "energy_above_hull_meV_per_atom": 91, "band_gap_eV": 3.04, "band_gap_with_spin_orbit_eV": 2.95, "magnetic_order": "antiferromagnetic"}, "notes_on_the_results": {"notes": ["The gap with spin–orbit coupling is HSE06's, less the 0.09 eV that the coupling takes from the gap in r²SCAN+U on this structure."]}, "run_times": {"this_property": ["HSE06 single point with band energies (18 atoms, 48 k-points, bands at 3 k-points, spin-polarised): 52 s on 16 vCPUs (AMD EPYC)."]}}